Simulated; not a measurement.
{"material": "amorphous SiO₂/largely crystalline HfO₂ with an oxide layer of 75% Y and 25% Mg", "family": "dipole layers between amorphous silica and largely crystalline hafnia", "design": {"dopant": "Mg", "codopant": "Y", "share": 75}, "added_cations_1e14_per_cm2": {"Mg": 1.81, "Y": 5.44}, "method": "Learned potentials made this structure. NEP89 quenched the two films, and PET-MAD relaxed them, and then, with every mass set to 25 u, melted the middle of the stack at 5000 K, held it at 3200 K for 4.5 ps, cooled it to 1400 K in 9 ps and then to 100 K, and relaxed it. r²SCAN at 500 eV (PAW, Γ point, dipole correction) then relaxed it for up to 12 steps, towards 0.12 eV/Å. Atoms tagged 0 stayed where the potentials put them, and those tagged 2 moved as one body. The undoped stacks' and crystalline oxides' values were calculated beforehand in the DFT code, with the same PAW files. A threshold shift is the vacuum step of a blank, which is the same stack with a layer of HfO₂, less this stack's.", "check_against_measurements": "This method missed its check: for six elements, differences between mean shifts were 0.32 V off, where 0.25 was allowed and predicting no change gives 0.44. That supports a large change's direction, and not its size. The other quantities are unchecked. Measured with Y alone, in other stacks: −0.14 V for 0.1 nm of its oxide, and −0.22 V for 0.7 nm (Zheng et al., IEEE Transactions on Electron Devices, 2022).", "limits": "There is no silicon channel, gate metal or fixed charge, and the layer was put at the interface by hand. The potentials have no explicit long-range electrostatics. PET-MAD's energies favour large dipoles more than r²SCAN's do, so it probably exaggerates differences between layers. The slab's free faces can set its gap. The melt's height is fixed by an assumed volume for each oxide, which the added thickness mostly repeats.", "note": "This is one small glass. Its step scatters from glass to glass by 0.6 to 1.2 V, depending on the layer, so only the mean of many is a prediction. A state's shares are as the DFT code divides it among the atoms, and another division would give other shares.", "zero_of_the_shifts": "The blank only adds HfO₂ to HfO₂, which should shift nothing, yet its vacuum step lies 0.26 ± 0.05 V from that of the stack with no layer, for an unknown cause. So the zero of these shifts is unsure by about that much, and those from the blank were mostly more negative than the measured ones.", "threshold_shift_of_all_cells_V": {"mean": -0.417, "standard_error": 0.074, "cells": 127, "mean_from_the_stack_with_no_layer": -0.151}, "r2SCAN": {"vacuum_step_hafnia_less_silica_eV": -1.919, "slab_gap_eV": 3.679, "highest_filled_state_shares": {"O": 0.94, "Si": 0.01, "Hf": 0.02, "Y": 0.01, "Mg": 0.01}, "lowest_empty_state_shares": {"O": 0.38, "Si": 0.0, "Hf": 0.61, "Y": 0.0, "Mg": 0.01}, "threshold_shift_V": -0.08, "largest_force_left_eV_per_angstrom": 0.086, "dopants": {"Mg": {"effective_coordination_number": 4.37, "oxygen_bond_angstrom": 1.971, "share_of_its_oxygens_on_Si": 0.11, "share_of_its_oxygens_on_Hf": 0.89}, "Y": {"effective_coordination_number": 5.03, "oxygen_bond_angstrom": 2.234, "share_of_its_oxygens_on_Si": 0.43, "share_of_its_oxygens_on_Hf": 0.64}}, "Si_O_Si_bridges": 42, "oxygens_on_one_Si": 12, "O_O_bonds": 0}, "HSE06_on_that_structure": {"vacuum_step_hafnia_less_silica_eV": -2.055, "slab_gap_eV": 4.761}, "structure_from_the_learned_potentials": {"cell_angstrom": [10.5, 10.5, 29.0], "elements": "O O O O Si O O Si O O O Si O O Si O O Si O O O O O O O O O O Si O Si O Si O O Si O Si O O O O Si O Si O O Si O O Si Si Si O O Si O O O O O Si Si O Si Si O Si Si Si O O O O O O O O O O O Hf Hf O Hf Hf O O O O O O O O O O O O O Hf O Hf O Hf O O O Hf O O O O Hf O O O O O Hf O Hf O Hf Hf Hf Hf Hf Hf Hf Hf O O O Hf Hf O O Hf O O O Hf O Hf O Y O O O O Mg Y Y O O O Y O Mg O Y Y O", "tags": "1011110101001111001100110100100110001000100101010101011100000001010010011121111122212121112221212222221212111222111122121121111121221222222211121111111111111111111", "positions_angstrom": [[1.211, 1.955, 9.992], [8.316, 8.392, 5.594], [4.37, 6.256, 12.278], [1.305, 9.704, 9.489], [0.067, 2.753, 10.884], [8.412, 5.808, 13.084], [6.318, 6.711, 5.415], [3.863, 6.817, 13.755], [1.421, 1.264, 5.669], [5.086, 1.439, 10.664], [6.534, 1.057, 6.094], [5.37, 5.598, 6.107], [3.119, 7.513, 9.037], [4.322, 5.267, 9.836], [7.468, 9.035, 11.28], [9.725, 1.619, 11.619], [9.181, 1.003, 5.735], [1.27, 0.757, 8.966], [7.05, 0.982, 15.506], [6.203, 9.679, 10.534], [0.269, 9.429, 5.87], [5.67, 9.144, 5.902], [7.111, 7.482, 11.709], [1.76, 7.892, 11.235], [2.613, 5.385, 7.71], [6.605, 5.065, 11.204], [7.86, 4.992, 8.271], [8.038, 2.604, 7.452], [4.987, 5.121, 11.305], [3.978, 0.631, 5.87], [2.709, 4.539, 6.326], [8.96, 6.027, 10.368], [2.469, 8.678, 9.973], [3.137, 3.019, 6.623], [5.168, 0.045, 8.167], [8.206, 8.943, 8.494], [1.341, 10.069, 12.703], [0.126, 0.5, 6.252], [1.202, 4.577, 5.733], [2.591, 0.856, 8.039], [0.926, 3.737, 11.82], [9.595, 8.329, 7.915], [6.825, 8.054, 6.176], [7.988, 9.596, 12.689], [2.78, 1.459, 6.538], [3.69, 9.71, 10.316], [8.992, 4.563, 5.932], [7.87, 6.013, 11.567], [10.44, 6.802, 5.941], [4.58, 3.69, 11.952], [10.389, 5.257, 6.414], [1.487, 8.452, 12.73], [3.793, 6.082, 8.55], [9.018, 2.235, 14.344], [9.563, 3.582, 9.895], [5.13, 2.136, 12.165], [3.939, 5.173, 5.438], [8.042, 10.459, 7.928], [7.034, 8.044, 7.805], [0.086, 0.824, 7.865], [4.993, 6.322, 7.507], [9.786, 8.22, 6.3], [7.77, 4.099, 6.921], [8.525, 8.948, 10.07], [9.235, 4.966, 9.141], [5.013, 0.018, 9.832], [6.305, 4.276, 6.263], [5.329, 0.082, 6.544], [7.322, 2.17, 14.451], [7.97, 1.132, 6.817], [10.423, 5.112, 8.049], [0.284, 8.021, 13.729], [4.982, 7.052, 19.791], [10.016, 6.476, 16.099], [5.715, 7.062, 23.531], [9.846, 6.94, 19.886], [4.318, 9.0, 17.968], [7.635, 5.623, 18.501], [9.837, 0.028, 19.997], [4.33, 1.913, 17.938], [8.478, 1.81, 21.769], [1.758, 8.807, 23.157], [4.344, 0.059, 22.058], [4.489, 3.576, 19.964], [9.591, 3.56, 22.058], [0.164, 8.505, 15.772], [5.756, 5.305, 21.575], [7.075, 3.709, 14.843], [9.912, 8.675, 17.742], [7.123, 8.4, 18.049], [8.157, 7.056, 23.583], [2.905, 0.058, 23.582], [3.228, 5.309, 21.77], [1.841, 3.586, 19.812], [0.464, 7.06, 23.529], [1.816, 5.118, 17.701], [5.715, 3.558, 23.533], [0.507, 8.806, 21.572], [2.905, 3.558, 23.585], [1.757, 5.308, 23.157], [8.156, 0.058, 23.581], [7.01, 8.807, 23.158], [1.836, 7.206, 19.405], [1.758, 1.806, 23.157], [1.64, 2.195, 17.566], [0.506, 5.309, 21.571], [6.842, 0.286, 18.88], [0.41, 8.764, 19.481], [1.479, 1.792, 14.462], [3.228, 1.809, 21.769], [8.48, 8.807, 21.768], [8.477, 5.309, 21.767], [8.366, 7.041, 17.262], [4.504, 5.105, 17.914], [9.857, 3.665, 19.784], [4.476, 0.089, 19.963], [8.156, 3.56, 23.585], [5.756, 1.8, 21.575], [5.89, 5.157, 19.385], [0.505, 1.799, 21.573], [3.108, 3.59, 18.321], [1.866, 7.625, 16.321], [7.008, 1.806, 23.159], [5.759, 8.982, 19.367], [3.219, 0.203, 17.92], [0.744, 5.372, 19.517], [0.4, 1.749, 19.329], [8.832, 4.714, 14.956], [4.342, 3.559, 22.061], [5.711, 1.782, 19.48], [2.905, 7.058, 23.583], [5.756, 8.806, 21.575], [2.662, 10.29, 16.169], [9.594, 0.059, 22.056], [7.008, 5.308, 23.159], [3.228, 8.808, 21.768], [0.465, 3.56, 23.527], [4.343, 7.06, 22.058], [5.715, 0.059, 23.531], [0.464, 0.058, 23.529], [6.902, 3.31, 19.233], [0.118, 2.235, 15.952], [9.33, 3.792, 16.646], [9.594, 7.059, 22.056], [10.232, 0.081, 15.595], [7.233, 7.632, 14.14], [3.929, 1.688, 13.141], [1.657, 10.427, 19.102], [2.935, 8.203, 13.502], [7.531, 6.114, 15.712], [8.517, 3.685, 18.347], [2.204, 3.589, 13.427], [3.334, 7.026, 17.816], [8.438, 8.599, 15.662], [6.544, 1.945, 12.967], [2.927, 5.638, 14.399], [8.198, 10.404, 17.064], [0.524, 4.147, 14.868], [1.334, 5.721, 15.777], [9.582, 1.588, 17.823], [9.779, 0.366, 13.246], [2.893, 0.152, 14.141], [5.132, 7.396, 14.539]]}, "structure_after_r2SCAN": {"cell_angstrom": [10.5, 10.5, 29.0], "elements": "O O O O Si O O Si O O O Si O O Si O O Si O O O O O O O O O O Si O Si O Si O O Si O Si O O O O Si O Si O O Si O O Si Si Si O O Si O O O O O Si Si O Si Si O Si Si Si O O O O O O O O O O O Hf Hf O Hf Hf O O O O O O O O O O O O O Hf O Hf O Hf O O O Hf O O O O Hf O O O O O Hf O Hf O Hf Hf Hf Hf Hf Hf Hf Hf O O O Hf Hf O O Hf O O O Hf O Hf O Y O O O O Mg Y Y O O O Y O Mg O Y Y O", "tags": "1011110101001111001100110100100110001000100101010101011100000001010010011121111122212121112221212222221212111222111122121121111121221222222211121111111111111111111", "positions_angstrom": [[1.208, 1.936, 10.012], [8.316, 8.392, 5.594], [4.564, 6.187, 12.367], [1.275, 9.687, 9.439], [-0.014, 2.74, 10.796], [8.262, 5.641, 13.03], [6.318, 6.711, 5.415], [3.711, 6.659, 13.715], [1.421, 1.264, 5.669], [5.022, 1.388, 10.572], [6.534, 1.057, 6.094], [5.37, 5.598, 6.107], [3.167, 7.564, 8.902], [4.254, 5.314, 9.876], [7.372, 8.957, 11.256], [9.616, 1.602, 11.48], [9.181, 1.003, 5.735], [1.27, 0.757, 8.966], [6.862, 0.78, 15.396], [6.09, 9.558, 10.512], [0.269, 9.429, 5.87], [5.67, 9.144, 5.902], [7.066, 7.388, 11.662], [1.691, 7.666, 10.987], [2.613, 5.385, 7.71], [6.603, 4.972, 11.06], [7.86, 4.992, 8.271], [8.038, 2.604, 7.452], [5.004, 5.067, 11.278], [3.978, 0.631, 5.87], [2.709, 4.539, 6.326], [8.988, 6.005, 10.379], [2.426, 8.629, 9.87], [3.137, 3.019, 6.623], [5.168, 0.045, 8.167], [8.206, 8.943, 8.494], [1.079, 9.732, 12.471], [0.126, 0.5, 6.252], [1.202, 4.577, 5.733], [2.591, 0.856, 8.039], [0.788, 3.784, 11.706], [9.595, 8.329, 7.915], [6.825, 8.054, 6.176], [7.827, 9.545, 12.661], [2.78, 1.459, 6.538], [3.608, 9.678, 10.328], [8.992, 4.563, 5.932], [7.83, 5.933, 11.504], [10.44, 6.802, 5.941], [4.545, 3.636, 11.867], [10.389, 5.257, 6.414], [1.331, 8.131, 12.493], [3.793, 6.082, 8.55], [8.823, 2.062, 14.218], [9.491, 3.529, 9.794], [5.019, 2.068, 12.062], [3.939, 5.173, 5.438], [8.042, 10.459, 7.928], [7.034, 8.044, 7.805], [0.086, 0.824, 7.865], [4.993, 6.322, 7.507], [9.786, 8.22, 6.3], [7.77, 4.099, 6.921], [8.47, 8.931, 10.079], [9.235, 4.966, 9.141], [4.948, -0.052, 9.798], [6.305, 4.276, 6.263], [5.329, 0.082, 6.544], [7.142, 1.981, 14.37], [7.97, 1.132, 6.817], [10.423, 5.112, 8.049], [0.187, 7.548, 13.456], [4.763, 6.759, 19.392], [9.824, 6.215, 15.826], [5.522, 6.766, 23.129], [9.661, 6.638, 19.396], [4.161, 8.73, 17.568], [7.473, 5.328, 18.287], [9.687, -0.265, 19.602], [4.176, 1.636, 17.524], [8.285, 1.515, 21.366], [1.565, 8.512, 22.755], [4.151, -0.237, 21.656], [4.285, 3.282, 19.571], [9.398, 3.265, 21.656], [-0.061, 8.252, 15.417], [5.563, 5.009, 21.173], [6.892, 3.507, 14.804], [9.766, 8.437, 17.422], [6.988, 8.12, 17.777], [7.964, 6.761, 23.181], [2.712, -0.238, 23.179], [3.036, 5.013, 21.367], [1.669, 3.298, 19.413], [0.271, 6.764, 23.127], [1.693, 4.846, 17.326], [5.522, 3.262, 23.13], [0.314, 8.511, 21.17], [2.712, 3.262, 23.183], [1.564, 5.012, 22.755], [7.963, -0.238, 23.179], [6.817, 8.511, 22.756], [1.7, 6.892, 19.024], [1.565, 1.51, 22.755], [1.502, 1.892, 17.198], [0.313, 5.013, 21.169], [6.668, -0.013, 18.579], [0.34, 8.475, 19.092], [1.207, 1.524, 14.059], [3.035, 1.514, 21.366], [8.287, 8.512, 21.366], [8.284, 5.013, 21.365], [8.294, 6.773, 17.163], [4.366, 4.792, 17.497], [9.686, 3.34, 19.466], [4.27, -0.189, 19.57], [7.963, 3.264, 23.182], [5.563, 1.504, 21.173], [5.693, 4.862, 19.008], [0.312, 1.504, 21.171], [2.96, 3.307, 17.926], [1.646, 7.423, 16.05], [6.815, 1.511, 22.757], [5.553, 8.696, 18.999], [3.069, -0.068, 17.496], [0.6, 5.081, 19.109], [0.243, 1.455, 18.968], [8.656, 4.528, 14.819], [4.15, 3.264, 21.659], [5.521, 1.486, 19.084], [2.712, 6.762, 23.18], [5.563, 8.51, 21.172], [2.571, 10.065, 15.729], [9.401, -0.237, 21.654], [6.815, 5.012, 22.757], [3.035, 8.512, 21.366], [0.272, 3.264, 23.125], [4.15, 6.764, 21.656], [5.523, -0.236, 23.128], [0.271, -0.237, 23.127], [6.699, 3.012, 18.885], [-0.027, 2.026, 15.672], [9.293, 3.632, 16.478], [9.401, 6.763, 21.654], [10.086, -0.19, 15.303], [6.902, 7.372, 14.118], [3.759, 1.627, 12.966], [1.511, 10.131, 18.684], [2.808, 7.994, 13.263], [7.34, 5.882, 15.62], [8.339, 3.372, 18.068], [2.082, 3.412, 13.246], [3.245, 6.741, 17.347], [8.275, 8.333, 15.416], [6.393, 1.8, 12.882], [2.748, 5.44, 14.19], [8.078, 10.124, 16.831], [0.406, 3.887, 14.652], [1.13, 5.511, 15.489], [9.411, 1.351, 17.487], [9.654, 0.272, 13.034], [2.707, -0.044, 13.726], [4.792, 7.213, 14.761]]}, "run_times": ["melt and quench of 2 cells with the learned potential PET-MAD, 64 runs (163 atoms): 2,088 to 6,359 s each on 4 vCPUs (AMD EPYC, Intel Xeon).", "r²SCAN relaxation, 127 runs (163 atoms): 118 to 863 s each on 16 vCPUs (AMD EPYC, Intel Xeon).", "HSE06 single point, 4 runs (163 atoms): 732 to 803 s each on 16 vCPUs (AMD EPYC, Intel Xeon)."]}